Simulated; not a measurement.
{"formula": "Be2SnGeP4", "space_group": "I-4", "property": "point defect", "of": {"defect": "interstitial H"}, "method": {"name": "HSE06 supercell at one k-point, with the atoms held where r²SCAN left them after a search in PBEsol, and corrected for its size", "program": "VASP 6.6.1, with our DFT code for the band gap and the permittivities, and pydefect 0.10.1 for the correction", "known_error": "Hydrogen's levels were 0.09 eV from measured ones on average in eight semiconductors."}, "notes": ["Charges from +1 to −1 were calculated, in a supercell of 48 atoms whose images lie 9.9 Å apart. There, at one mean-value k-point, away from Γ, VASP relaxed ten defect structures with PBEsol, and then, with r²SCAN, the best at each charge that the defect held. A relaxation stops, often at its first step in the second functional, once it is predicted to gain under 4 meV more in the first or 8 meV in the second, and that gain is counted. One that runs out of steps may have up to 50 meV left. The size correction (after Kumagai and Oba) uses a static permittivity of 11.3 to 11.4 by axis.", "Only its likeliest places were calculated, so a lower one may have been missed. Only the nearest neighbours are listed, so longer bonds may be left out.", "The remaining notes are on the crystal's structure and ground state.", "The gap in r²SCAN is typically 20 to 30% too narrow, by our tests."], "values": {"host_band_gap_eV": 1.63, "stable_charges": [1, -1], "transition_levels": [{"charges": "+1/-1", "above_valence_band_eV": 1.38, "below_conduction_band_eV": 0.25}]}, "structure": {"cell": {"a": 5.298, "c": 10.646}, "sites": [["Be", "2a", 0, 0, 0], ["Be", "2c", 0, 0.5, 0.25], ["Sn", "2b", 0, 0, 0.5], ["Ge", "2d", 0, 0.5, 0.75], ["P", "8g", 0.2121, 0.235, 0.1302]], "relaxed_in": "r²SCAN", "starting_structure": "a calculated one from the Open Quantum Materials Database"}, "ground_state": {"method": "r²SCAN", "program": "our DFT code", "energy_above_hull_meV_per_atom": 15, "magnetic_order": "none"}, "notes_on_the_results": {"notes": ["VASP then ran HSE06 on three of the defect's structures and on the perfect cell, with the atoms held. Those are the states that were stable in r²SCAN or might become so, and the hybrid hasn't tested any other charge. The valence-band top is the perfect cell's highest level, moved by r²SCAN's step from its k-point to the true top, and the gap of 1.6 eV is HSE06's by our DFT code. These values leave out spin–orbit coupling, which narrows the ground state's gap by 0.03 eV.", "As the Fermi level rises through the gap, the defect's charge goes from +1 to −1. (+1/−1) lies 1.38 eV above the valence-band top and 0.25 eV below the conduction-band bottom. It takes more than one electron at once (negative U), and there the charge 0 lies 0.21 eV higher by a hydrogen-like estimate.", "Counting from the valence-band top, the study from r²SCAN's energies, in the same gap, has (+1/−1) at 1.31 eV.", "At a charge of +1, it has 1 P at 1.39 Å. At a charge of −1, it has 2 P at 1.79 Å."]}, "run_times": {"this_property": ["Our DFT code, r²SCAN single point (8 atoms, 75 k-points): 8 s on 4 vCPUs (Intel Xeon Platinum 8259CL).", "Our DFT code, HSE06 single point with band energies, 2 runs (8 atoms, 5×5×5 k-mesh): 53 s (bands at 1 k-point) and 65 s (bands at 3 k-points) on 16 vCPUs (Intel Xeon).", "Our DFT code, r²SCAN single point with band energies (8 atoms, 128 k-points, bands at 4 k-points): 6 s on 4 vCPUs (AMD EPYC).", "Our DFT code, r²SCAN DFPT Γ-point phonons, permittivity and Born charges with their ground state (8 atoms, 144 k-points, further k-points of its own for the field's response): 26 s on 16 vCPUs (AMD EPYC).", "pydefect, finite-size charge corrections, 12 runs: 2 to 3 s each on 4 vCPUs (AMD EPYC), summing to 26 s.", "Its runs, timed or not, include those on the perfect crystal, and the semilocal search for the defect's structures."]}}